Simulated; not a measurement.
{"formula": "Na3TaSe2S2", "space_group": "Fmm2", "property": "electric field gradients and quadrupole couplings", "method": {"name": "r²SCAN+rVV10", "program": "dft", "known_error": "In our tests on 74 crystals, 83 quadrupole couplings of various elements lay typically 10% from the measured ones, and within 25% four times in five, though small ones can be far off."}, "notes": ["The gradients are for atoms at rest. Vzz is the tensor's principal value of largest size. A coupling is the size of eQVzz/h, for the isotope's tabulated quadrupole moment Q (Stone, IAEA, INDC(NDS)-0833, 2021). A site's number counts its element's sites in the structure's order.", "Spin–orbit coupling is left out, which can move the gradients at and beside Ta. In our tests it moved some heavy elements' by next to nothing, and Bi's in Bi₂Se₃ by over half.", "The remaining notes are on the crystal's structure and ground state.", "The gap in r²SCAN+rVV10 is typically 20 to 30% too narrow, by our tests."], "caution": "Some of these results are doubtful; see the notes after them.", "values": {"sites": {"Na1": {"Vzz_1e21_V_per_m2": 0.69, "asymmetry": 0.9, "Vzz_axis": "along b", "isotope": "23Na", "quadrupole_coupling_size_MHz": 1.74, "highest_NQR_line_MHz": 0.979}, "Na2": {"Vzz_1e21_V_per_m2": -0.65, "asymmetry": 0.29, "Vzz_axis": "at 28° to its shortest bond (to S)", "isotope": "23Na", "quadrupole_coupling_size_MHz": 1.63, "highest_NQR_line_MHz": 0.827}, "Ta": {"Vzz_1e21_V_per_m2": -4.52, "asymmetry": 0.96, "isotope": "181Ta", "quadrupole_coupling_size_MHz": 346, "highest_NQR_line_MHz": 66.8}, "Se": {"Vzz_1e21_V_per_m2": -3.47, "asymmetry": 0.42}, "S": {"Vzz_1e21_V_per_m2": -1.04, "asymmetry": 0.38, "isotope": "33S", "quadrupole_coupling_size_MHz": 1.74, "highest_NQR_line_MHz": 0.892}}}, "structure": {"cell": {"a": 9.432, "b": 10.893, "c": 7.479}, "sites": [["Na", "4a", 0, 0, 0], ["Na", "8b", 0.25, 0.25, 0.092], ["Ta", "4a", 0, 0, 0.5074], ["Se", "8c", 0, 0.1901, 0.3361], ["S", "8d", 0.1918, 0, 0.687]], "relaxed_in": "r²SCAN+rVV10", "starting_structure": "a calculated one, made by putting other elements into a structure from the Materials Project or the Crystallography Open Database and relaxing it with the learned potential PET-OMat"}, "ground_state": {"method": "r²SCAN+rVV10", "program": "dft", "energy_above_hull_meV_per_atom": 16, "magnetic_order": "none"}, "notes_on_the_results": {"notes": ["Where the asymmetry is near 1, Vzz's sign and axis say little."]}, "run_times": {"this_property": ["r²SCAN+rVV10 single point with electric field gradients (8 atoms, 6×6×6 k-mesh): 26 s on 4 vCPUs (Intel Xeon)."]}}